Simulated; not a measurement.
{"subject": "A step of wet etching: the Si–O bond of SiF₃–OSi(OH)₂F, attacked in water by water, helped by H₃PO₄, with 3 further water molecules", "context": "The cluster is a free molecule that stands for one site of SiO₂, with no lattice to hold it. The etchant is met in hot phosphoric acid. Clusters and etchants are crossed systematically, so this needn't be a workable etch, and one step's rate isn't a film's etch rate.", "cluster_smiles": "O[Si](O)(F)[O:2][Si:1](F)(F)F", "etchant_smiles": "[OH2:3].OP(O)(O)=O", "numbered_atoms": "1 is the centre, 2 leaves it, and 3 or an atom like it attacks. Protons on N, O, S and halogens are free to move, so the names are of the starting forms.", "total_charge": 0, "method": {"search": "A learned potential (OrbMol-v2), with a correction for the solvent that we fitted to DFT, searched at random for the complexes, intermediates and saddles, with protons passing directly or by way of the other molecules. It kept only paths on which the named etchant breaks the named bond, though a water may bind the centre too, and which leave the cluster's other bonds whole. So an attack by another of the molecules, on another bond or on a capping group may be faster. Most of that search ran on a quicker network that we taught to copy the potential, which then refined the lowest. All structures are closed shells, so no path by way of radicals, or of the solid's own electrons and holes, was searched.", "structures_and_vibrations": "B3LYP-D4 in PySCF, in a C-PCM continuum of water with SMD's radii (but at least 2 Å for metals), then converged the lowest candidates, followed each saddle downhill to both its ends by relaxations in short steps, and gave the vibrations, by differences of its forces. Its basis is def2-SVP on H to F, and def2-TZVP on heavier atoms without the main groups' f functions, with diffuse functions on N, chalcogens and halogens. Every structure, vibration and energy here is from DFT or beyond. ", "energies": "Final energies are single points by PySCF, in the def2-TZVPD basis with density fitting, in SMD's continuum of water at 25 °C, with SMD18's radii for Br and I and at least 2 Å for each metal. Elements past Kr have def2's scalar-relativistic core potentials, and there is no other relativity, no spin–orbit coupling and no counterpoise correction. The second continuum is C-PCM, with 1.2 times the van der Waals radii (1.32 Å for H, and at least 2.4 Å for metals) and no surface tensions. The values in a vacuum are on the same structures. There most ions with two or more negative charges don't bind their last electrons, which only the basis holds in. CCSD(T) is a composite estimate of its basis limit in a vacuum, with ωB97M-V's solvation energy added: Hartree–Fock in quadruple zeta, MP2's correlation extrapolated from triple and quadruple zeta (both by PySCF), and Psi4's DLPNO-CCSD(T) less its local MP2 in triple zeta, with its normal cut-offs, but for a tight one on pairs and looser ones on triples. The bases are jun-cc-pV(n+d)Z for H, B to F and Al to Cl, cc-pwCVnZ for the d block, and aug-cc-pwCVnZ less its highest diffuse shell for the heavier p block, with core potentials from Cu on. The d block's outer cores and the heavier p block's d shells are correlated, and other cores are frozen. On 14 small reactions of ours, the local approximation was 0.014 eV (0.6% of their mean size) from canonical CCSD(T) on average, and at most 0.04 eV (3%), and bound every complex a little too weakly.", "charges_and_bond_orders": "Charges, Wiberg's bond orders (both in intrinsic atomic orbitals) and frontier levels are ωB97M-V's in SMD. Atoms are numbered by their lines in that point's own structure, and angles are in degrees.", "free_energies": "A free energy adds to each method's energy the zero-point and thermal terms of a rigid rotor and harmonic oscillator, with Grimme's free-rotor entropy for soft modes, at 1 mol/L. Each state is the lowest arrangement that was found for it, with no symmetry number or entropy of conformers, so values are for one bond. Changes of conformer and of hydrogen bonds, the moves of protons away from an intermediate's centre or within the reactants' and products' complexes, and a metal's uptake of water are all taken to be fast.", "barriers_and_rates": "The barrier is the largest rise in free energy along the path, from the separate reactants, their complex, or any intermediate that is reached before that rise's top. B3LYP-D4, with estimated thermal terms, judges which minima off the path are so reached. But where such a minimum seemed deep enough to raise the barrier, and its way in lay within about 30 kJ/mol of that top, ωB97M-V at 25 °C settles it for all methods. Every method's barrier is along the path that is lowest by ωB97M-V, which needn't be its own lowest. Rates are Eyring's, with no tunnelling or recrossing. The continuum is that of pure water at 25 °C at every temperature, which is a rough stand-in for a hot or concentrated bath, and its own entropy is counted in the energy. Bringing molecules together costs a gas's entropy here, so a barrier from the separate reactants probably grows too fast with temperature, by roughly 15 kJ/mol in 100 K, and these rates give no reliable activation energy."}, "known_errors": "These calculations missed their check against measurements, in every method. On 31 measured rates of molecules in water, ωB97M-V's barriers are 13 kJ/mol (17%) off on average, which is over a hundredfold in rate. It orders 49 of 53 clearly different pairs of molecules' rates rightly, but its differences are about as far off as the measured ones are large. Against 19 etch rates of Si, Ge and their compounds, each taken as one site's barrier, it's 27 kJ/mol (30%) off, and orders only 16 of 21 clear pairs rightly, so it doesn't predict selectivities. Its 22 activation energies are 30 kJ/mol (51%) too low on average. No molecule tested an oxidation, fluoride's attack on Si, or any bond of Si or Ge but Si–O, and nothing tested HfO₂, ZrO₂, a low-k film or any III–V compound but AlN. For Si–O bonds, ωB97M-V's barriers are 13 kJ/mol (19%) too high on average for four methylsiloxanes with H₃O⁺ and OH⁻, but 30 (30%) too low against six etch rates of silica. Water's own path also runs in such a bath, so a barrier above water's doesn't mean that this etchant slows the step. In our own tests, three new searches in place of the one, with an earlier and less thorough way of following them up, moved 102 barriers by 4 kJ/mol (6%) on average, 13 of them by over 10, and by at most 26. Converging and vibrating the structures again in a triple-zeta basis on every atom moved 21 smaller cases' barriers by 1.2 kJ/mol (1.4%) on average, and by at most 4. The forces leave out the grid's response. Adding it, on a finer grid, moved 34 structures' free energies by 0.3 kJ/mol on average (0.4% of a typical barrier), and by at most 3.", "separate_reactants": {"about": "The zero of every level is the cluster alone at 1 mol/L, and the etchant together with its waters at 1 mol/L, each in the continuum.", "cluster": {"centre": "Si6", "centre's_charge": 2.17, "centre's_neighbours": [{"atoms": "Si6–O5", "group": "O(Si), which leaves", "length_ang": 1.58, "bond_order": 0.77, "charge": -1.03, "hydrogen_bonds_accepted": 0}, {"atoms": "Si6–F7", "group": "F", "length_ang": 1.582, "bond_order": 0.67, "charge": -0.56, "hydrogen_bonds_accepted": 0, "angle_from_the_leaving_atom": 112}, {"atoms": "Si6–F8", "group": "F", "length_ang": 1.582, "bond_order": 0.67, "charge": -0.56, "hydrogen_bonds_accepted": 0, "angle_from_the_leaving_atom": 112}, {"atoms": "Si6–F9", "group": "F", "length_ang": 1.581, "bond_order": 0.67, "charge": -0.56, "hydrogen_bonds_accepted": 0, "angle_from_the_leaving_atom": 111}], "highest_filled_eV": -12.473, "lowest_empty_eV": 0.453, "imaginary_modes_counted_as_real_per_cm": ["12i"]}, "etchant_with_its_waters": {"molecules": "H₃PO₄ + 4 H₂O", "highest_filled_eV": -11.133}}, "mechanism": "associative: the centre takes a new group, and the bond breaks afterwards", "lowest_path_found": [{"point": "the reactants' complex", "molecules": "Si₂H₂O₃F₄ + H₃PO₄ + 4 H₂O", "free_energy_at_25_C_kJ_per_mol": {"ωB97M-V": 5.6, "PBE0-D3(BJ)": 3.6, "r²SCAN-D4": -1.9, "LC-ωPBE-D3(BJ)": 6.4, "ωB97M-V in C-PCM": 12.9}, "energy_without_thermal_terms_by_ωB97M-V_kJ_per_mol": -60.4, "centre": "Si6", "centre's_charge": 2.14, "centre's_neighbours": [{"atoms": "Si6–O5", "group": "O(Si), which leaves", "length_ang": 1.58, "bond_order": 0.78, "charge": -1.02, "hydrogen_bonds_accepted": 0}, {"atoms": "Si6–F7", "group": "F", "length_ang": 1.589, "bond_order": 0.66, "charge": -0.57, "hydrogen_bonds_accepted": 0, "angle_from_the_leaving_atom": 108}, {"atoms": "Si6–F8", "group": "F", "length_ang": 1.586, "bond_order": 0.65, "charge": -0.56, "hydrogen_bonds_accepted": 0, "angle_from_the_leaving_atom": 114}, {"atoms": "Si6–F9", "group": "F", "length_ang": 1.581, "bond_order": 0.66, "charge": -0.56, "hydrogen_bonds_accepted": 0, "angle_from_the_leaving_atom": 115}]}, {"point": "held point 1", "what": "No lower saddle was found for this part, in which Si6–O10 forms. In its place this is the structure relaxed with Si6–O10 held apart, from which DFT falls to the bonded side when it's let go.", "force_left_on_that_bond_eV_per_ang": 0.04, "free_energy_at_25_C_kJ_per_mol": {"ωB97M-V": 38.6, "PBE0-D3(BJ)": 30.3, "r²SCAN-D4": 27.7, "LC-ωPBE-D3(BJ)": 35.2, "ωB97M-V in C-PCM": 51.6}, "energy_without_thermal_terms_by_ωB97M-V_kJ_per_mol": -30.2, "centre": "Si6", "centre's_charge": 2.15, "centre's_neighbours": [{"atoms": "Si6–O5", "group": "O(Si), which leaves", "length_ang": 1.578, "bond_order": 0.77, "charge": -1.02, "hydrogen_bonds_accepted": 0}, {"atoms": "Si6–F7", "group": "F", "length_ang": 1.58, "bond_order": 0.67, "charge": -0.56, "hydrogen_bonds_accepted": 0, "angle_from_the_leaving_atom": 113}, {"atoms": "Si6–F8", "group": "F", "length_ang": 1.586, "bond_order": 0.66, "charge": -0.57, "hydrogen_bonds_accepted": 0, "angle_from_the_leaving_atom": 110}, {"atoms": "Si6–F9", "group": "F", "length_ang": 1.581, "bond_order": 0.67, "charge": -0.56, "hydrogen_bonds_accepted": 0, "angle_from_the_leaving_atom": 112}, {"atoms": "Si6–O10", "group": "OH₂", "length_ang": 3.369, "bond_order": 0, "charge": -0.83, "hydrogen_bonds_accepted": 0, "angle_from_the_leaving_atom": 76}]}, {"point": "intermediate 1", "what": "an adduct", "molecules": "Si₂H₄O₄F₄ + H₃PO₄ + 3 H₂O", "free_energy_at_25_C_kJ_per_mol": {"ωB97M-V": 16.0, "PBE0-D3(BJ)": 11.7, "r²SCAN-D4": 8.0, "LC-ωPBE-D3(BJ)": 12.6, "ωB97M-V in C-PCM": 25.9}, "energy_without_thermal_terms_by_ωB97M-V_kJ_per_mol": -62.5, "centre": "Si6", "centre's_charge": 2.05, "centre's_neighbours": [{"atoms": "Si6–O5", "group": "O(Si), which leaves", "length_ang": 1.626, "bond_order": 0.68, "charge": -1.03, "hydrogen_bonds_accepted": 0}, {"atoms": "Si6–F7", "group": "F", "length_ang": 1.629, "bond_order": 0.6, "charge": -0.59, "hydrogen_bonds_accepted": 0, "angle_from_the_leaving_atom": 118}, {"atoms": "Si6–F8", "group": "F", "length_ang": 1.66, "bond_order": 0.57, "charge": -0.62, "hydrogen_bonds_accepted": 0, "angle_from_the_leaving_atom": 96}, {"atoms": "Si6–F9", "group": "F", "length_ang": 1.622, "bond_order": 0.61, "charge": -0.59, "hydrogen_bonds_accepted": 0, "angle_from_the_leaving_atom": 117}, {"atoms": "Si6–O10", "group": "OH₂", "length_ang": 1.87, "bond_order": 0.42, "charge": -0.71, "hydrogen_bonds_accepted": 0, "angle_from_the_leaving_atom": 92}]}, {"point": "saddle 1", "what": "Between the two ends of its descents, H22 moves from O10 to O17.", "unstable_mode_per_cm": "527i", "that_mode_mostly_changes": ["O17–H22", "O10–H22"], "free_energy_at_25_C_kJ_per_mol": {"ωB97M-V": 27.6, "PBE0-D3(BJ)": 19.7, "r²SCAN-D4": 13.1, "LC-ωPBE-D3(BJ)": 22.8, "ωB97M-V in C-PCM": 38.2}, "energy_without_thermal_terms_by_ωB97M-V_kJ_per_mol": -43.6, "centre": "Si6", "centre's_charge": 2.03, "centre's_neighbours": [{"atoms": "Si6–O5", "group": "O(Si), which leaves", "length_ang": 1.651, "bond_order": 0.66, "charge": -1.02, "hydrogen_bonds_accepted": 0}, {"atoms": "Si6–F7", "group": "F", "length_ang": 1.7, "bond_order": 0.51, "charge": -0.62, "hydrogen_bonds_accepted": 1, "angle_from_the_leaving_atom": 94}, {"atoms": "Si6–F8", "group": "F", "length_ang": 1.63, "bond_order": 0.62, "charge": -0.59, "hydrogen_bonds_accepted": 0, "angle_from_the_leaving_atom": 117}, {"atoms": "Si6–F9", "group": "F", "length_ang": 1.676, "bond_order": 0.53, "charge": -0.64, "hydrogen_bonds_accepted": 0, "angle_from_the_leaving_atom": 95}, {"atoms": "Si6–O10", "group": "OH₂", "length_ang": 1.724, "bond_order": 0.58, "charge": -0.76, "hydrogen_bonds_accepted": 0, "angle_from_the_leaving_atom": 114}], "other_changing_bonds": [{"atoms": "O10–H22", "length_ang": 1.182, "bond_order": 0.43}, {"atoms": "O17–H22", "length_ang": 1.236, "bond_order": 0.39}]}, {"point": "intermediate 2", "what": "an adduct", "molecules": "Si₂H₃O₄F₄⁻ + H₃PO₄ + H₃O⁺ + 2 H₂O", "free_energy_at_25_C_kJ_per_mol": {"ωB97M-V": 14.9, "PBE0-D3(BJ)": 7.3, "r²SCAN-D4": 2.2, "LC-ωPBE-D3(BJ)": 8.4, "ωB97M-V in C-PCM": 25.2}, "energy_without_thermal_terms_by_ωB97M-V_kJ_per_mol": -62.9, "centre": "Si6", "centre's_charge": 2.02, "centre's_neighbours": [{"atoms": "Si6–O5", "group": "O(Si), which leaves", "length_ang": 1.651, "bond_order": 0.66, "charge": -1.02, "hydrogen_bonds_accepted": 0}, {"atoms": "Si6–F7", "group": "F", "length_ang": 1.73, "bond_order": 0.48, "charge": -0.62, "hydrogen_bonds_accepted": 1, "angle_from_the_leaving_atom": 91}, {"atoms": "Si6–F8", "group": "F", "length_ang": 1.631, "bond_order": 0.61, "charge": -0.59, "hydrogen_bonds_accepted": 0, "angle_from_the_leaving_atom": 117}, {"atoms": "Si6–F9", "group": "F", "length_ang": 1.682, "bond_order": 0.52, "charge": -0.64, "hydrogen_bonds_accepted": 0, "angle_from_the_leaving_atom": 93}, {"atoms": "Si6–O10", "group": "OH", "length_ang": 1.686, "bond_order": 0.65, "charge": -0.84, "hydrogen_bonds_accepted": 1, "angle_from_the_leaving_atom": 121}]}, {"point": "saddle 2", "what": "Between the two ends of its descents, Si6–O5 breaks and H22 moves from O17 to O5.", "unstable_mode_per_cm": "116i", "that_mode_mostly_changes": ["O5–Si6"], "free_energy_at_25_C_kJ_per_mol": {"ωB97M-V": 36.7, "PBE0-D3(BJ)": 37.2, "r²SCAN-D4": 29.4, "LC-ωPBE-D3(BJ)": 38.6, "ωB97M-V in C-PCM": 40.4}, "energy_without_thermal_terms_by_ωB97M-V_kJ_per_mol": -37.5, "centre": "Si6", "centre's_charge": 2.05, "centre's_neighbours": [{"atoms": "Si6–O5", "group": "OH(Si), which leaves", "length_ang": 2.148, "bond_order": 0.26, "charge": -0.89, "hydrogen_bonds_accepted": 0}, {"atoms": "Si6–F7", "group": "F", "length_ang": 1.606, "bond_order": 0.63, "charge": -0.58, "hydrogen_bonds_accepted": 0, "angle_from_the_leaving_atom": 81}, {"atoms": "Si6–F8", "group": "F", "length_ang": 1.633, "bond_order": 0.59, "charge": -0.61, "hydrogen_bonds_accepted": 0, "angle_from_the_leaving_atom": 175}, {"atoms": "Si6–F9", "group": "F", "length_ang": 1.607, "bond_order": 0.62, "charge": -0.57, "hydrogen_bonds_accepted": 0, "angle_from_the_leaving_atom": 82}, {"atoms": "Si6–O10", "group": "OH", "length_ang": 1.615, "bond_order": 0.79, "charge": -0.9, "hydrogen_bonds_accepted": 1, "angle_from_the_leaving_atom": 87}], "other_changing_bonds": [{"atoms": "O5–H22", "length_ang": 1.052, "bond_order": 0.6}, {"atoms": "O17–H22", "length_ang": 1.459, "bond_order": 0.23}]}, {"point": "the products' complex", "molecules": "SiH₃O₃F + SiHOF₃ + H₃PO₄ + 3 H₂O", "free_energy_at_25_C_kJ_per_mol": {"ωB97M-V": 28.1, "PBE0-D3(BJ)": 22.6, "r²SCAN-D4": 18.5, "LC-ωPBE-D3(BJ)": 28.8, "ωB97M-V in C-PCM": 34.5}, "energy_without_thermal_terms_by_ωB97M-V_kJ_per_mol": -42.8, "centre": "Si6", "centre's_charge": 2.13, "centre's_neighbours": [{"atoms": "Si6–O5", "group": "OH(Si), which leaves", "length_ang": 3.117, "bond_order": 0.03, "charge": -0.92, "hydrogen_bonds_accepted": 0}, {"atoms": "Si6–F7", "group": "F", "length_ang": 1.586, "bond_order": 0.66, "charge": -0.57, "hydrogen_bonds_accepted": 0}, {"atoms": "Si6–F8", "group": "F", "length_ang": 1.585, "bond_order": 0.66, "charge": -0.57, "hydrogen_bonds_accepted": 0}, {"atoms": "Si6–F9", "group": "F", "length_ang": 1.594, "bond_order": 0.65, "charge": -0.57, "hydrogen_bonds_accepted": 0}, {"atoms": "Si6–O10", "group": "OH", "length_ang": 1.587, "bond_order": 0.83, "charge": -0.91, "hydrogen_bonds_accepted": 1}]}], "barrier": {"at_25_C_kJ_per_mol": {"ωB97M-V": 39.0, "PBE0-D3(BJ)": 39.8, "r²SCAN-D4": 36.4, "LC-ωPBE-D3(BJ)": 41.4, "ωB97M-V in C-PCM": 51.6}, "range_over_the_methods_kJ_per_mol": 15.2, "that_range_as_percent_of_ωB97M-V's_barrier": 39, "by_ωB97M-V_it_runs": "from intermediate 5, a side well that is reached more easily than that top, to held point 1", "its_parts_by_ωB97M-V_kJ_per_mol": {"energy_in_a_vacuum": 50.2, "the_continuum": -8.3, "zero_point_energy": -0.5, "thermal_enthalpy": 0.8, "minus_T_times_entropy": -3.3}, "the_same_rise_by_the_structures'_B3LYP-D4_kJ_per_mol": 29.6}, "rates": [{"celsius": 25, "barrier_by_ωB97M-V_kJ_per_mol": 39.0, "log10_of_the_rate_per_second_with_1_mol_per_L_of_etchant": {"ωB97M-V": 6.0, "PBE0-D3(BJ)": 5.8, "r²SCAN-D4": 6.4, "LC-ωPBE-D3(BJ)": 5.5, "ωB97M-V in C-PCM": 3.7}, "log10_of_the_dilute_rate_constant_from_the_separate_reactants_by_ωB97M-V_L_per_mol_s": 6.0}, {"celsius": 80, "barrier_by_ωB97M-V_kJ_per_mol": 50.8, "log10_of_the_rate_per_second_with_1_mol_per_L_of_etchant": {"ωB97M-V": 5.4, "PBE0-D3(BJ)": 5.4, "r²SCAN-D4": 6.6, "LC-ωPBE-D3(BJ)": 5.2, "ωB97M-V in C-PCM": 3.4}}, {"celsius": 160, "barrier_by_ωB97M-V_kJ_per_mol": 68.5, "log10_of_the_rate_per_second_with_1_mol_per_L_of_etchant": {"ωB97M-V": 4.7, "PBE0-D3(BJ)": 4.6, "r²SCAN-D4": 5.6, "LC-ωPBE-D3(BJ)": 4.5, "ωB97M-V in C-PCM": 3.1}}], "another_path": {"mechanism": "associative: the centre takes a new group, and the bond breaks afterwards", "points": ["the reactants' complex", "held point 1", "intermediate 1", {"point": "saddle 3", "what": "Between the two ends of its descents, Si6–O16 forms.", "unstable_mode_per_cm": "51i", "that_mode_mostly_changes": ["Si6–O16"], "free_energy_at_25_C_kJ_per_mol": {"ωB97M-V": 38.9, "PBE0-D3(BJ)": 40.9, "r²SCAN-D4": 33.7, "LC-ωPBE-D3(BJ)": 39.8, "ωB97M-V in C-PCM": 45.2}, "energy_without_thermal_terms_by_ωB97M-V_kJ_per_mol": -42.2, "centre": "Si6", "centre's_charge": 2.04, "centre's_neighbours": [{"atoms": "Si6–O5", "group": "O(Si), which leaves", "length_ang": 1.646, "bond_order": 0.66, "charge": -1.03, "hydrogen_bonds_accepted": 0}, {"atoms": "Si6–F7", "group": "F", "length_ang": 1.661, "bond_order": 0.56, "charge": -0.62, "hydrogen_bonds_accepted": 0, "angle_from_the_leaving_atom": 93}, {"atoms": "Si6–F8", "group": "F", "length_ang": 1.619, "bond_order": 0.6, "charge": -0.6, "hydrogen_bonds_accepted": 0, "angle_from_the_leaving_atom": 109}, {"atoms": "Si6–F9", "group": "F", "length_ang": 1.633, "bond_order": 0.6, "charge": -0.6, "hydrogen_bonds_accepted": 0, "angle_from_the_leaving_atom": 143}, {"atoms": "Si6–O16", "group": "OH₂", "length_ang": 3.004, "bond_order": 0.05, "charge": -0.71, "hydrogen_bonds_accepted": 1, "angle_from_the_leaving_atom": 76}, {"atoms": "Si6–O18", "group": "OH₂", "length_ang": 1.855, "bond_order": 0.44, "charge": -0.7, "hydrogen_bonds_accepted": 0, "angle_from_the_leaving_atom": 86}]}, {"point": "intermediate 3", "what": "an adduct", "molecules": "Si₂H₆O₅F₄ + H₃PO₄ + 2 H₂O", "free_energy_at_25_C_kJ_per_mol": {"ωB97M-V": 14.3, "PBE0-D3(BJ)": 19.1, "r²SCAN-D4": 10.5, "LC-ωPBE-D3(BJ)": 11.3, "ωB97M-V in C-PCM": 24.0}, "energy_without_thermal_terms_by_ωB97M-V_kJ_per_mol": -70.3, "centre": "Si6", "centre's_charge": 1.98, "centre's_neighbours": [{"atoms": "Si6–O5", "group": "O(Si), which leaves", "length_ang": 1.696, "bond_order": 0.58, "charge": -1.04, "hydrogen_bonds_accepted": 0}, {"atoms": "Si6–F7", "group": "F", "length_ang": 1.665, "bond_order": 0.55, "charge": -0.63, "hydrogen_bonds_accepted": 0, "angle_from_the_leaving_atom": 95}, {"atoms": "Si6–F8", "group": "F", "length_ang": 1.666, "bond_order": 0.55, "charge": -0.63, "hydrogen_bonds_accepted": 0, "angle_from_the_leaving_atom": 96}, {"atoms": "Si6–F9", "group": "F", "length_ang": 1.679, "bond_order": 0.53, "charge": -0.63, "hydrogen_bonds_accepted": 0, "angle_from_the_leaving_atom": 168}, {"atoms": "Si6–O16", "group": "OH₂", "length_ang": 1.911, "bond_order": 0.39, "charge": -0.69, "hydrogen_bonds_accepted": 0, "angle_from_the_leaving_atom": 88}, {"atoms": "Si6–O18", "group": "OH₂", "length_ang": 1.923, "bond_order": 0.38, "charge": -0.68, "hydrogen_bonds_accepted": 0, "angle_from_the_leaving_atom": 86}]}, {"point": "saddle 4", "what": "Between the two ends of its descents, H23 moves from O16 to O11 and H26 moves from O10 to O5.", "unstable_mode_per_cm": "522i", "that_mode_mostly_changes": ["O10–H26", "O5–H26"], "free_energy_at_25_C_kJ_per_mol": {"ωB97M-V": 31.1, "PBE0-D3(BJ)": 34.2, "r²SCAN-D4": 20.3, "LC-ωPBE-D3(BJ)": 26.9, "ωB97M-V in C-PCM": 49.3}, "energy_without_thermal_terms_by_ωB97M-V_kJ_per_mol": -45.1, "note": "By ωB97M-V, with the thermal terms, it lies under a neighbouring minimum, and so is no barrier from that side.", "centre": "Si6", "centre's_charge": 1.96, "centre's_neighbours": [{"atoms": "Si6–O5", "group": "OH(Si), which leaves", "length_ang": 1.857, "bond_order": 0.42, "charge": -0.91, "hydrogen_bonds_accepted": 0}, {"atoms": "Si6–F7", "group": "F", "length_ang": 1.676, "bond_order": 0.54, "charge": -0.63, "hydrogen_bonds_accepted": 0, "angle_from_the_leaving_atom": 89}, {"atoms": "Si6–F8", "group": "F", "length_ang": 1.683, "bond_order": 0.52, "charge": -0.61, "hydrogen_bonds_accepted": 0, "angle_from_the_leaving_atom": 88}, {"atoms": "Si6–F9", "group": "F", "length_ang": 1.673, "bond_order": 0.54, "charge": -0.63, "hydrogen_bonds_accepted": 0, "angle_from_the_leaving_atom": 178}, {"atoms": "Si6–O16", "group": "OH", "length_ang": 1.74, "bond_order": 0.56, "charge": -0.84, "hydrogen_bonds_accepted": 1, "angle_from_the_leaving_atom": 87}, {"atoms": "Si6–O18", "group": "OH₂", "length_ang": 1.903, "bond_order": 0.39, "charge": -0.69, "hydrogen_bonds_accepted": 0, "angle_from_the_leaving_atom": 88}], "other_changing_bonds": [{"atoms": "O5–H26", "length_ang": 1.18, "bond_order": 0.44}, {"atoms": "O10–H26", "length_ang": 1.243, "bond_order": 0.39}, {"atoms": "O11–H23", "length_ang": 1.065, "bond_order": 0.58}, {"atoms": "O16–H23", "length_ang": 1.409, "bond_order": 0.25}]}, {"point": "intermediate 4", "what": "an adduct", "molecules": "Si₂H₆O₅F₄ + H₃PO₄ + 2 H₂O", "free_energy_at_25_C_kJ_per_mol": {"ωB97M-V": 34.1, "PBE0-D3(BJ)": 38.7, "r²SCAN-D4": 27.6, "LC-ωPBE-D3(BJ)": 32.3, "ωB97M-V in C-PCM": 43.5}, "energy_without_thermal_terms_by_ωB97M-V_kJ_per_mol": -49.2, "centre": "Si6", "centre's_charge": 1.97, "centre's_neighbours": [{"atoms": "Si6–O5", "group": "OH(Si), which leaves", "length_ang": 1.934, "bond_order": 0.36, "charge": -0.84, "hydrogen_bonds_accepted": 0}, {"atoms": "Si6–F7", "group": "F", "length_ang": 1.666, "bond_order": 0.55, "charge": -0.63, "hydrogen_bonds_accepted": 0, "angle_from_the_leaving_atom": 88}, {"atoms": "Si6–F8", "group": "F", "length_ang": 1.669, "bond_order": 0.54, "charge": -0.62, "hydrogen_bonds_accepted": 0, "angle_from_the_leaving_atom": 87}, {"atoms": "Si6–F9", "group": "F", "length_ang": 1.664, "bond_order": 0.55, "charge": -0.63, "hydrogen_bonds_accepted": 0, "angle_from_the_leaving_atom": 178}, {"atoms": "Si6–O16", "group": "OH₂", "length_ang": 1.897, "bond_order": 0.4, "charge": -0.69, "hydrogen_bonds_accepted": 0, "angle_from_the_leaving_atom": 89}, {"atoms": "Si6–O18", "group": "OH", "length_ang": 1.73, "bond_order": 0.57, "charge": -0.86, "hydrogen_bonds_accepted": 1, "angle_from_the_leaving_atom": 84}]}, {"point": "saddle 5", "what": "Between the two ends of its descents, Si6–O5 breaks.", "unstable_mode_per_cm": "51i", "that_mode_mostly_changes": ["O5–Si6"], "free_energy_at_25_C_kJ_per_mol": {"ωB97M-V": 39.0, "PBE0-D3(BJ)": 41.6, "r²SCAN-D4": 34.0, "LC-ωPBE-D3(BJ)": 39.5, "ωB97M-V in C-PCM": 49.6}, "energy_without_thermal_terms_by_ωB97M-V_kJ_per_mol": -41.4, "centre": "Si6", "centre's_charge": 2.03, "centre's_neighbours": [{"atoms": "Si6–O5", "group": "OH(Si), which leaves", "length_ang": 2.817, "bond_order": 0.06, "charge": -0.91, "hydrogen_bonds_accepted": 0}, {"atoms": "Si6–F7", "group": "F", "length_ang": 1.659, "bond_order": 0.56, "charge": -0.62, "hydrogen_bonds_accepted": 0, "angle_from_the_leaving_atom": 83}, {"atoms": "Si6–F8", "group": "F", "length_ang": 1.632, "bond_order": 0.6, "charge": -0.59, "hydrogen_bonds_accepted": 0, "angle_from_the_leaving_atom": 71}, {"atoms": "Si6–F9", "group": "F", "length_ang": 1.622, "bond_order": 0.6, "charge": -0.6, "hydrogen_bonds_accepted": 0, "angle_from_the_leaving_atom": 176}, {"atoms": "Si6–O16", "group": "OH₂", "length_ang": 1.863, "bond_order": 0.42, "charge": -0.69, "hydrogen_bonds_accepted": 0, "angle_from_the_leaving_atom": 90}, {"atoms": "Si6–O18", "group": "OH", "length_ang": 1.673, "bond_order": 0.68, "charge": -0.86, "hydrogen_bonds_accepted": 1, "angle_from_the_leaving_atom": 74}]}, "the products' complex"], "barrier_at_25_C_kJ_per_mol": {"ωB97M-V": 39.4, "PBE0-D3(BJ)": 44.1, "r²SCAN-D4": 40.9, "LC-ωPBE-D3(BJ)": 42.7, "ωB97M-V in C-PCM": 51.6}}, "other_minima": [{"point": "intermediate 5", "what": "an adduct", "molecules": "Si₂H₅PO₇F₄ + 4 H₂O", "free_energy_at_25_C_kJ_per_mol": {"ωB97M-V": -0.4, "PBE0-D3(BJ)": -2.6, "r²SCAN-D4": -6.9, "LC-ωPBE-D3(BJ)": -2.9, "ωB97M-V in C-PCM": 5.4}, "energy_without_thermal_terms_by_ωB97M-V_kJ_per_mol": -72.1, "centre": "Si6", "centre's_charge": 2.03, "centre's_neighbours": [{"atoms": "Si6–O5", "group": "O(Si), which leaves", "length_ang": 1.647, "bond_order": 0.67, "charge": -1.02, "hydrogen_bonds_accepted": 0}, {"atoms": "Si6–F7", "group": "F", "length_ang": 1.669, "bond_order": 0.55, "charge": -0.63, "hydrogen_bonds_accepted": 0, "angle_from_the_leaving_atom": 93}, {"atoms": "Si6–F8", "group": "F", "length_ang": 1.635, "bond_order": 0.59, "charge": -0.58, "hydrogen_bonds_accepted": 1, "angle_from_the_leaving_atom": 121}, {"atoms": "Si6–F9", "group": "F", "length_ang": 1.636, "bond_order": 0.59, "charge": -0.58, "hydrogen_bonds_accepted": 1, "angle_from_the_leaving_atom": 119}, {"atoms": "Si6–O15", "group": "O(P)", "length_ang": 1.795, "bond_order": 0.48, "charge": -0.97, "hydrogen_bonds_accepted": 0, "angle_from_the_leaving_atom": 90}]}], "ways_into_side_wells": [{"from": "the reactants' complex", "to": "intermediate 5", "point": "saddle 6", "what": "Between the two ends of its descents, Si6–O15 forms.", "unstable_mode_per_cm": "98i", "that_mode_mostly_changes": ["Si6–O15"], "free_energy_at_25_C_kJ_per_mol": {"ωB97M-V": 20.8, "PBE0-D3(BJ)": 22.2, "r²SCAN-D4": 15.6, "LC-ωPBE-D3(BJ)": 23.3, "ωB97M-V in C-PCM": 23.4}, "energy_without_thermal_terms_by_ωB97M-V_kJ_per_mol": -47.5, "centre": "Si6", "centre's_charge": 2.09, "centre's_neighbours": [{"atoms": "Si6–O5", "group": "O(Si), which leaves", "length_ang": 1.602, "bond_order": 0.73, "charge": -1.02, "hydrogen_bonds_accepted": 0}, {"atoms": "Si6–F7", "group": "F", "length_ang": 1.621, "bond_order": 0.6, "charge": -0.6, "hydrogen_bonds_accepted": 0, "angle_from_the_leaving_atom": 101}, {"atoms": "Si6–F8", "group": "F", "length_ang": 1.593, "bond_order": 0.65, "charge": -0.57, "hydrogen_bonds_accepted": 0, "angle_from_the_leaving_atom": 118}, {"atoms": "Si6–F9", "group": "F", "length_ang": 1.592, "bond_order": 0.65, "charge": -0.57, "hydrogen_bonds_accepted": 0, "angle_from_the_leaving_atom": 118}, {"atoms": "Si6–O15", "group": "O(P)", "length_ang": 2.302, "bond_order": 0.21, "charge": -0.99, "hydrogen_bonds_accepted": 1, "angle_from_the_leaving_atom": 84}]}], "net_reaction": {"about": "That bond's reaction with the neutral reagent, between separate molecules in the continuum with no explicit water, each at 1 mol/L but for water, which is pure. Against eight measured equilibria, ωB97M-V's net reactions are 28 kJ/mol (109%) too favourable for the four in which HF replaces a borate's OH, and 6 (47%) off on average for the rest.", "smiles": "O + O[Si](O)(F)O[Si](F)(F)F >> O[Si](F)(F)F + O[Si](O)(O)F", "free_energy_at_25_C_kJ_per_mol": {"ωB97M-V": -4.3, "PBE0-D3(BJ)": -3.7, "r²SCAN-D4": -4.2, "LC-ωPBE-D3(BJ)": -2.7, "CCSD(T)": -1.4, "ωB97M-V in C-PCM": -3.3}, "energy_without_thermal_terms_by_ωB97M-V_kJ_per_mol": 13.5}, "other_saddles_or_held_points": {"about": "These are the structures' own B3LYP-D4 energies, with no thermal terms, above the reactants' complex. None is on the paths above.", "list": [{"between": ["intermediate 3", "an adduct"], "is_a_saddle": true, "energy_kJ_per_mol": 28.6, "changing_bonds_ang": ["O–H 1.15", "O–H 1.27"]}, {"between": ["the products' complex", "an adduct"], "is_a_saddle": true, "energy_kJ_per_mol": 30.7, "changing_bonds_ang": ["O–Si 2.10"]}, {"between": ["the products' complex", "intermediate 3"], "is_a_saddle": true, "energy_kJ_per_mol": 55.1, "changing_bonds_ang": ["O–Si 3.05"]}]}, "starts_in_the_search": 9102, "doubts": ["Some of these results are doubtful; see the notes after them."], "series": ["SiF₃ bound to another Si through O, in which what changes is the group that leaves", "SiF₃–OSi(OH)₂F with each etchant"], "structures_ang": {"the separate cluster": ["O -1.626 -0.254 -1.285", "Si -0.560 0.776 -0.657", "O 0.431 1.344 -1.794", "F -1.292 1.997 0.077", "O 0.223 -0.018 0.522", "Si 0.811 -1.156 1.448", "F -0.215 -2.343 1.649", "F 2.135 -1.773 0.841", "F 1.168 -0.588 2.879", "H -2.148 -0.030 -2.071", "H 1.074 2.046 -1.608"], "the reactants' complex": ["O 0.395 1.765 -2.159", "Si -1.073 1.236 -1.798", "O -1.263 -0.353 -2.032", "F -2.069 2.021 -2.781", "O -1.568 1.654 -0.297", "Si -1.534 1.719 1.281", "F -2.687 2.701 1.764", "F -0.201 2.337 1.876", "F -1.843 0.347 2.004", "O 0.809 -2.199 -2.082", "O 2.900 -0.067 1.657", "P 2.078 -0.004 0.325", "O 2.545 -1.311 -0.397", "O 0.547 -0.155 0.636", "O 2.291 1.265 -0.434", "O 2.511 1.984 3.203", "O -0.489 -2.488 0.612", "O -2.931 -1.686 -0.440", "H 1.160 1.594 -1.526", "H -1.936 -0.846 -1.484", "H 1.119 -2.377 -2.983", "H 0.094 -1.525 -2.167", "H 2.788 0.744 2.259", "H 1.903 -1.659 -1.113", "H 0.154 -1.106 0.674", "H 1.650 2.345 2.932", "H 3.143 2.705 3.050", "H -1.409 -2.301 0.312", "H -0.060 -2.883 -0.167", "H -3.533 -2.323 -0.857", "H -3.490 -1.136 0.132"], "held point 1": ["O -0.514 1.672 1.183", "Si 0.942 1.727 0.469", "O 1.871 0.458 0.817", "F 1.716 3.010 1.019", "O 0.751 1.927 -1.131", "Si 0.335 2.079 -2.646", "F -0.550 0.880 -3.170", "F -0.532 3.391 -2.853", "F 1.591 2.220 -3.595", "O 2.016 -0.838 -2.536", "O -1.270 -2.110 1.288", "P -0.652 -2.131 -0.087", "O -1.584 -1.380 -1.133", "O -0.746 -3.646 -0.585", "O 0.769 -1.640 -0.199", "O -0.764 -0.349 2.958", "O 1.751 -0.512 3.497", "O -2.568 1.010 -0.339", "H -1.325 1.513 0.616", "H 1.497 -0.417 0.471", "H 1.496 -1.153 -3.290", "H 2.098 -1.416 3.566", "H -0.979 -1.122 2.259", "H -1.919 -0.485 -0.853", "H -0.252 -3.835 -1.401", "H 0.207 -0.482 3.257", "H -0.747 0.484 2.409", "H 2.045 -0.187 2.619", "H 1.521 -1.155 -1.746", "H -3.375 0.863 0.182", "H -2.828 1.622 -1.048"], "intermediate 1": ["O -0.410 1.657 1.687", "Si 1.057 1.708 0.983", "O 2.012 0.502 1.480", "F 1.785 3.037 1.509", "O 0.925 1.782 -0.613", "Si 0.382 2.004 -2.129", "F -1.225 1.911 -2.378", "F 0.312 3.661 -2.059", "F 1.487 2.056 -3.315", "O 0.372 0.161 -2.450", "O -1.263 -2.178 1.671", "P -0.454 -2.137 0.347", "O -1.211 -1.199 -0.666", "O -0.673 -3.535 -0.355", "O 0.987 -1.795 0.521", "O -0.810 -0.437 3.448", "O 2.479 -1.095 -1.693", "O -2.483 0.913 0.125", "H -1.212 1.483 1.130", "H 1.705 -0.402 1.215", "H -0.287 -0.344 -1.913", "H 1.257 -0.315 -2.262", "H -1.039 -1.474 2.405", "H -1.761 -0.431 -0.291", "H -0.111 -4.255 -0.018", "H 0.006 -0.619 3.941", "H -0.629 0.386 2.936", "H 2.045 -1.464 -0.887", "H 2.724 -1.861 -2.233", "H -3.360 0.825 0.535", "H -2.608 1.456 -0.672"], "saddle 1": ["O -0.408 1.657 1.658", "Si 0.785 2.328 0.777", "O 2.178 1.514 0.942", "F 1.093 3.764 1.415", "O 0.315 2.543 -0.748", "Si 0.297 1.789 -2.217", "F -1.384 1.536 -2.185", "F 0.081 2.721 -3.536", "F 1.955 1.873 -2.449", "O 0.495 0.079 -2.123", "O -1.163 -2.218 1.828", "P -0.686 -2.531 0.389", "O -1.223 -1.407 -0.580", "O -1.524 -3.841 0.086", "O 0.778 -2.724 0.198", "O 0.111 -0.538 3.197", "O 2.245 -0.819 -0.738", "O -2.468 0.719 0.191", "H -1.238 1.368 1.193", "H 2.308 0.667 0.466", "H -0.268 -0.452 -1.791", "H 1.428 -0.352 -1.538", "H -0.605 -1.534 2.389", "H -1.814 -0.679 -0.192", "H -1.352 -4.249 -0.781", "H 1.066 -0.711 3.175", "H -0.016 0.309 2.704", "H 3.050 -1.142 -1.177", "H 1.756 -1.614 -0.337", "H -3.402 0.759 0.451", "H -2.388 1.184 -0.667"], "intermediate 2": ["O -0.497 1.663 1.794", "Si 0.850 1.923 0.906", "O 1.917 0.715 1.060", "F 1.586 3.196 1.548", "O 0.437 2.282 -0.600", "Si 0.398 1.922 -2.211", "F -1.331 1.972 -2.196", "F 0.379 3.178 -3.251", "F 2.073 1.829 -2.335", "O 0.318 0.323 -2.741", "O -0.998 -2.226 2.029", "P -0.504 -2.252 0.561", "O -1.548 -1.587 -0.383", "O -0.626 -3.748 0.070", "O 0.892 -1.709 0.416", "O -0.348 -0.381 3.603", "O 1.891 -1.443 -1.886", "O -2.368 0.833 0.026", "H -1.302 1.419 1.267", "H 1.578 -0.200 0.896", "H -0.574 -0.054 -2.806", "H 1.290 -0.698 -2.299", "H -0.681 -1.463 2.672", "H -1.863 -0.640 -0.184", "H -0.003 -4.371 0.484", "H 0.574 -0.457 3.898", "H -0.379 0.431 3.040", "H 2.801 -1.099 -1.817", "H 1.525 -1.592 -0.924", "H -3.326 0.909 0.163", "H -2.160 1.325 -0.800"], "saddle 2": ["O -2.834 1.574 0.546", "Si -1.581 2.184 -0.273", "O -0.455 2.920 0.661", "F -2.223 3.258 -1.266", "O -0.761 1.059 -1.119", "Si -1.527 -0.708 -2.072", "F -0.224 -0.472 -2.981", "F -2.091 -1.980 -2.925", "F -2.761 0.276 -2.376", "O -1.400 -1.444 -0.640", "O 0.072 0.136 3.964", "P 0.229 -0.116 2.410", "O 1.082 1.130 1.960", "O -1.075 -0.223 1.694", "O 1.155 -1.346 2.266", "O 1.044 -2.671 0.140", "O 1.738 0.934 -0.906", "O 2.677 -1.505 -1.743", "H -2.552 0.895 1.195", "H -0.681 3.715 1.171", "H -1.247 -0.939 0.205", "H 0.288 1.013 -1.048", "H -0.452 -0.531 4.443", "H 0.552 1.891 1.594", "H 2.093 0.073 -1.237", "H 0.161 -2.457 -0.226", "H 1.119 -1.886 1.359", "H 1.678 -2.308 -0.525", "H 1.893 0.925 0.056", "H 2.449 -1.753 -2.654", "H 3.635 -1.644 -1.673"], "the products' complex": ["O -1.392 -0.226 1.852", "Si -0.170 0.840 2.049", "O 1.298 0.138 2.102", "F -0.386 1.407 3.536", "O -0.277 2.038 0.978", "Si -2.035 2.021 -1.596", "F -1.234 3.384 -1.482", "F -2.981 1.861 -0.335", "F -3.020 2.249 -2.827", "O -1.079 0.783 -1.870", "O 0.310 -2.971 -1.979", "P 0.161 -2.274 -0.574", "O 0.173 -3.396 0.491", "O 1.456 -1.423 -0.306", "O -1.086 -1.444 -0.593", "O -0.850 -2.843 2.738", "O 1.961 2.855 -0.156", "O 1.684 0.654 -1.816", "H -1.471 -0.629 0.954", "H 1.545 -0.443 1.355", "H -1.125 -0.102 -1.374", "H 0.560 2.412 0.573", "H 1.124 -3.488 -2.120", "H -0.219 -3.176 1.432", "H 1.597 -0.625 -0.934", "H -0.200 -2.855 3.460", "H -1.107 -1.900 2.633", "H 2.013 2.145 -0.835", "H 1.870 3.681 -0.656", "H 0.738 0.804 -2.038", "H 2.144 0.523 -2.661"], "saddle 3": ["O -0.567 -0.160 -2.772", "Si 0.477 1.064 -2.431", "O -0.257 2.467 -2.141", "F 1.395 1.325 -3.721", "O 1.375 0.468 -1.257", "Si 2.542 0.374 -0.101", "F 2.955 1.976 -0.254", "F 3.893 -0.237 -0.751", "F 2.804 0.448 1.510", "O 1.299 -2.237 2.595", "O -1.038 -0.877 1.679", "P -1.824 -1.331 0.411", "O -2.795 -0.350 -0.132", "O -0.754 -1.764 -0.679", "O -2.443 -2.679 0.950", "O 0.114 1.360 1.368", "O -1.976 2.259 -0.130", "O 1.860 -1.313 0.257", "H -1.337 -0.011 -3.343", "H -0.943 2.483 -1.417", "H 1.707 -1.809 3.364", "H -2.993 -3.165 0.310", "H -0.551 0.037 1.595", "H -2.675 2.901 0.063", "H -0.777 -1.228 -1.527", "H 0.386 -1.887 2.558", "H 0.336 1.823 2.190", "H -2.400 1.365 -0.151", "H -0.598 1.887 0.933", "H 1.013 -1.540 -0.191", "H 1.772 -1.647 1.216"], "intermediate 3": ["O -2.139 1.161 -0.715", "Si -1.673 0.979 0.835", "O -0.490 2.040 1.225", "F -2.969 1.389 1.696", "O -1.192 -0.487 1.223", "Si -1.569 -2.140 1.268", "F -1.484 -2.253 2.926", "F -3.223 -1.941 1.224", "F -1.677 -3.807 1.093", "O 1.973 0.980 1.699", "O -0.112 -0.322 -1.866", "P 1.344 -0.125 -1.608", "O 1.838 1.341 -1.813", "O 2.156 -0.993 -2.642", "O 1.796 -0.607 -0.191", "O -1.545 -2.122 -0.643", "O 0.453 3.373 -0.927", "O 0.330 -2.428 1.186", "H -1.511 0.762 -1.357", "H -0.198 2.653 0.503", "H 1.922 0.110 0.592", "H 2.638 1.675 1.569", "H -0.954 -1.470 -1.135", "H 1.016 4.152 -0.784", "H 3.122 -1.018 -2.517", "H 1.094 1.434 1.658", "H -1.464 -2.990 -1.071", "H 1.272 2.106 -1.467", "H -0.234 3.660 -1.553", "H 0.873 -1.787 0.656", "H 0.607 -3.326 0.937"], "saddle 4": ["O -1.083 2.592 0.737", "Si -1.882 1.199 0.811", "O -2.980 1.373 1.992", "F -2.635 0.916 -0.578", "O -0.828 -0.046 1.054", "Si -1.258 -1.845 1.218", "F -0.927 -1.731 2.857", "F -2.866 -1.392 1.422", "F -1.586 -3.480 1.343", "O 1.469 0.611 1.451", "O -0.114 -0.527 -2.167", "P 1.420 -0.414 -2.047", "O 1.831 1.043 -2.439", "O 1.973 -1.293 -3.241", "O 1.966 -0.846 -0.717", "O -1.350 -1.898 -0.519", "O 1.053 3.008 -0.877", "O 0.593 -2.246 1.029", "H -0.316 2.731 0.125", "H -3.452 0.567 2.258", "H 1.887 0.224 0.636", "H 1.579 1.576 1.395", "H -0.634 -1.122 -1.453", "H 1.792 3.279 -0.306", "H 2.943 -1.365 -3.290", "H 0.278 0.294 1.287", "H -1.514 -2.785 -0.870", "H 1.534 1.782 -1.818", "H 0.871 3.782 -1.436", "H 1.121 -1.796 0.299", "H 1.116 -2.190 1.846"], "intermediate 4": ["O -2.374 0.657 -1.147", "Si -1.969 1.154 0.331", "O -1.343 2.631 0.460", "F -3.319 1.199 1.178", "O -0.899 0.067 1.011", "Si -0.972 -1.814 1.455", "F -0.711 -1.378 3.042", "F -2.626 -1.625 1.585", "F -1.017 -3.446 1.778", "O 1.311 1.075 1.851", "O -0.243 -0.676 -2.159", "P 1.188 -0.226 -2.149", "O 1.391 1.300 -2.374", "O 2.003 -0.791 -3.381", "O 1.927 -0.632 -0.844", "O -1.332 -2.190 -0.369", "O 1.238 2.793 -0.273", "O 0.701 -1.803 1.017", "H -1.653 0.248 -1.687", "H -0.425 2.820 0.134", "H 1.277 1.444 2.749", "H 1.951 0.344 1.890", "H -0.849 -1.674 -1.091", "H 1.522 2.273 0.516", "H 1.893 -1.745 -3.546", "H -0.030 0.476 1.379", "H -2.272 -2.228 -0.613", "H 1.346 1.898 -1.550", "H 1.758 3.612 -0.279", "H 1.387 -1.113 -0.093", "H 1.144 -2.649 1.179"], "saddle 5": ["O -2.369 0.758 -1.073", "Si -1.977 1.394 0.369", "O -1.460 2.935 0.303", "F -3.374 1.476 1.161", "O -0.960 0.426 1.175", "Si -1.015 -2.384 1.354", "F -0.867 -2.067 2.976", "F -2.552 -1.835 1.338", "F -1.155 -3.994 1.489", "O 1.537 1.217 1.847", "O -0.299 -0.692 -2.066", "P 1.131 -0.241 -2.094", "O 1.344 1.280 -2.289", "O 1.917 -0.792 -3.348", "O 1.895 -0.693 -0.807", "O -1.165 -2.516 -0.499", "O 1.210 2.851 -0.279", "O 0.574 -1.963 1.041", "H -1.654 0.256 -1.534", "H -0.515 3.073 0.055", "H 1.697 1.550 2.745", "H 2.183 0.504 1.712", "H -0.790 -1.794 -1.119", "H 1.489 2.355 0.532", "H 1.807 -1.744 -3.520", "H -0.066 0.731 1.468", "H -2.054 -2.737 -0.827", "H 1.292 1.901 -1.470", "H 1.789 3.626 -0.352", "H 1.350 -1.201 -0.121", "H 1.056 -1.683 1.835"], "intermediate 5": ["O 0.491 1.899 -2.216", "Si -1.006 1.404 -1.838", "O -1.169 -0.197 -2.048", "F -2.039 2.130 -2.836", "O -1.403 1.905 -0.359", "Si -1.132 1.562 1.229", "F -2.452 2.452 1.728", "F -0.160 2.511 2.138", "F -1.793 0.207 1.862", "O 1.025 -1.811 -2.002", "O 2.246 0.065 2.344", "P 1.345 -0.435 1.195", "O 2.265 -0.721 -0.028", "O 0.705 -1.737 1.718", "O 0.315 0.605 0.771", "O 2.642 2.564 2.485", "O -0.355 -3.199 -0.003", "O -2.587 -1.620 -0.290", "H 0.863 1.717 -3.092", "H -1.768 -0.719 -1.443", "H 1.480 -1.977 -2.842", "H 0.258 -1.219 -2.196", "H 2.454 1.080 2.381", "H 1.820 -1.134 -0.853", "H 0.245 -2.376 1.002", "H 1.737 2.885 2.312", "H 3.182 2.911 1.755", "H -1.239 -2.782 -0.138", "H 0.151 -2.953 -0.808", "H -2.617 -1.136 0.555", "H -3.501 -1.881 -0.481"], "saddle 6": ["O -0.006 1.587 -2.838", "Si -1.386 1.134 -2.125", "O -1.568 -0.471 -2.076", "F -2.620 1.741 -2.957", "O -1.451 1.834 -0.672", "Si -0.920 2.339 0.752", "F -1.567 3.824 0.814", "F 0.612 2.760 0.876", "F -1.612 1.750 2.060", "O 0.801 -1.881 -2.265", "O 2.441 0.484 1.661", "P 1.409 -0.311 0.814", "O 2.031 -0.258 -0.624", "O 1.465 -1.786 1.332", "O 0.010 0.237 0.876", "O 1.517 1.656 3.757", "O 0.008 -3.391 -0.039", "O -2.008 -1.498 0.291", "H 0.304 1.159 -3.651", "H -1.852 -0.903 -1.212", "H 1.162 -2.057 -3.148", "H -0.066 -1.436 -2.399", "H 2.085 0.949 2.499", "H 1.603 -0.876 -1.304", "H 0.886 -2.467 0.819", "H 1.409 2.610 3.612", "H 2.101 1.583 4.530", "H -0.860 -2.947 0.083", "H 0.297 -3.095 -0.930", "H -1.367 -0.882 0.721", "H -2.856 -1.388 0.746"]}, "notes_on_the_results": {"doubts": ["The highest point of the climb is held point 1, and no saddle, so the barrier is only a rough one."]}, "run_times": ["search by a learned potential (OrbMol-v2) plus a model of solvation (31 atoms): 1,118 s on 32 vCPUs (Intel Xeon).", "convergence of saddles, with the descents to their ends, by B3LYP-D4 in C-PCM water, in PySCF, 11 runs (31 atoms): 642 to 3,659 s each on 16 vCPUs (AMD EPYC, Intel Xeon).", "relaxation of the lowest candidates by B3LYP-D4 in C-PCM water, in PySCF, 8 runs (31 atoms): 190 to 953 s each on 16 vCPUs (AMD EPYC).", "vibrations by B3LYP-D4 in C-PCM water, in PySCF, 15 runs (31 atoms): 1,058 to 1,841 s each on 32 vCPUs (AMD EPYC, Intel Xeon).", "def2-TZVPD single points in PySCF, in four functionals in SMD water, and in ωB97M-V also in C-PCM and a vacuum, 16 runs (31 atoms): 1,087 to 2,686 s each on 8 vCPUs (AMD EPYC, Intel Xeon).", "search by a learned potential (OrbMol-v2) plus a model of solvation, 3 runs (11 to 20 atoms): 83 to 636 s each on 16 vCPUs (AMD EPYC, Intel Xeon).", "relaxation of the lowest candidates by B3LYP-D4 in C-PCM water, in PySCF, 4 runs (3 to 11 atoms): 16 to 410 s each on 4 vCPUs (AMD EPYC).", "vibrations by B3LYP-D4 in C-PCM water, in PySCF, 3 runs (11 to 20 atoms): 98 to 352 s each on 16 vCPUs (AMD EPYC, Intel Xeon).", "relaxation of the lowest candidates by B3LYP-D4 in C-PCM water, in PySCF, 2 runs (20 atoms): 146 to 182 s each on 8 vCPUs (AMD EPYC).", "def2-TZVPD single points in PySCF, in four functionals in SMD water, and in ωB97M-V also in C-PCM and a vacuum, 6 runs (3 to 20 atoms): 18 to 464 s each on 4 vCPUs (AMD EPYC, Intel Xeon).", "search by a learned potential (OrbMol-v2) plus a model of solvation, 3 runs (3 to 8 atoms): 10 to 142 s each on 4 vCPUs (AMD EPYC).", "vibrations by B3LYP-D4 in C-PCM water, in PySCF, 3 runs (3 to 8 atoms): 7 to 67 s each on 4 vCPUs (AMD EPYC)."]}